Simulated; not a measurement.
{"formula": "Ni9Pt2Cu", "space_group": "P4/mmm", "property": "Bader charges", "method": {"name": "r²SCAN, with Bader's analysis of the density", "program": "our DFT code", "known_error": "In our tests on over 100 crystals, our DFT code's and VASP's mean charges of an element differed by 0.01 e in the median, and by about 0.3 e at most, in perchlorates, where our DFT code's match a calculation with all the electrons."}, "notes": ["Sites are numbered by element in the order of the structure's list, and are given only where an element's atoms differ by 0.05 e or more.", "A Bader charge is not an oxidation state: in a salt it's usually smaller, and in an alloy it also counts how the atoms share the space.", "Our own script averages the atoms' charges, and gives any maximum of the density on a bond between two like atoms of a non-metal or metalloid to those atoms.", "Electrons between the atoms, as in an electride, count as an atom's unless the density has a maximum there.", "The values leave out spin–orbit coupling.", "The remaining notes are on the crystal's structure and ground state.", "r²SCAN can give a metal moments that are too large, or that the real one lacks, and can choose the wrong order."], "values": {"mean_charges_e": {"Ni": 0.15, "Pt": -0.68, "Cu": 0.03}, "charges_of_unlike_sites_e": {"Ni1": 0.01, "Ni2": 0.23, "Ni3": 0.23, "Ni4": 0.1}, "mean_basin_volumes_Å3": {"Ni": 10.5, "Pt": 16.5, "Cu": 10.7}}, "structure": {"cell": {"a": 3.6, "c": 10.646}, "sites": [["Ni", "1a", 0, 0, 0], ["Ni", "2e", 0, 0.5, 0.5], ["Ni", "2g", 0, 0, 0.3293], ["Ni", "4i", 0, 0.5, 0.1588], ["Pt", "2h", 0.5, 0.5, 0.3285], ["Cu", "1c", 0.5, 0.5, 0]], "relaxed_in": "r²SCAN", "starting_structure": "a calculated one from the Alexandria database"}, "ground_state": {"method": "r²SCAN", "program": "our DFT code", "energy_above_hull_meV_per_atom": 29, "magnetic_order": "ferromagnetic"}, "run_times": {"this_property": ["Our DFT code, r²SCAN single point with Bader charges (12 atoms, 784 k-points, spin-polarised): 90 s on 16 vCPUs (Intel Xeon)."]}}